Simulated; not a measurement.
{"material": "amorphous Al₆₁Nb₂₂Hf₁₇ oxide", "family": "amorphous high-κ oxides", "design": {"base": "Al", "second": "Nb", "second_percent": 22, "third": "Hf", "third_percent": 17, "fourth": null, "fourth_percent": 0, "nitrogen": 0}, "nominal_atomic_percent": {"Al": 21.75, "Hf": 6.06, "Nb": 7.84, "O": 64.35}, "method": "One cell of this glass, which learned potentials quenched from the melt and DFT then relaxed. One cell's values scatter about the glass's. Springs kept the hot anions from pairing. So fast a quench leaves more disorder than a real glass has, and the composition may really crystallise or unmix. VASP then calculated the cells in r²SCAN+rVV10 at one k-point, without spin. A cell counts as relaxed if no force is over 0.15 eV/Å. A learned potential proposes how the ions follow a strain or a field, and directions in which it slides are pinned. That can leave one cell's modulus a fifth too high. The moduli are Voigt's averages, an upper bound. Neighbours are counted within 1.32 times the cation's usual distance to its three nearest anions, and their means are over the cations. The mean bond length averages each kind of bond's median. The formation energy is from the elements' crystals and molecules, whose runs had their own cutoff and k-meshes, with no correction. The electrons' responses are plain r²SCAN's. The spectrum is of independent electrons on a finer mesh, with the empty bands raised by HSE06's shift. Tauc's line is fitted where α is 30,000 to 200,000 per cm, and no gap is given where it ends well below the cells' lowest transitions. The index is at 633 nm, from ε∞ in a finite field, with that spectrum's dispersion.", "check_against_measurements": {"summary": "Against measurements on dense films and bulk glasses of oxides and oxynitrides, this method's mean error, and its root-mean-square error in a change, were: density 1% low and 5% (45 cases); Young's modulus 18% low and 21% (29 cases); index 1% high and 3% (34 cases); dielectric constant κ 3% low and 37% (76 cases); Tauc gap 13% low and 23% (31 cases, and 1 with no value). Over amorphous materials of all sorts, they were 1% high and 2% for 50 bond lengths, and 1% high and 13% for 53 coordination numbers. No formation energy or thermal conductivity was compared.", "properties": {"density": {"bar": "met", "least_change_taken_as_resolved": "12%"}, "Young's modulus": {"bar": "missed, with an error in a change of 21% (23% among films), against a bar of 11% and 64% for predicting no change", "least_change_taken_as_resolved": "26%"}, "refractive index": {"bar": "missed, with an error in a change of 4.1% among films, against a bar of 3.5% and 19% for predicting no change", "least_change_taken_as_resolved": "7%"}, "dielectric constant κ": {"bar": "missed, with an error in a change of 37% (45% among films), against a bar of 15% and 90% for predicting no change", "least_change_taken_as_resolved": "57%"}, "Tauc gap": {"bar": "missed, with an error in a change of 23%, against a bar of 9% and 39% for predicting no change", "least_change_taken_as_resolved": "26%"}, "mean bond length": {"bar": "missed, with an error in a change of 2.7% among films, against a bar of 2% and 22% for predicting no change", "least_change_taken_as_resolved": "4%"}, "mean coordination number": {"bar": "missed, with an error in a change of 13% (15% among films), against a bar of 10% and 69% for predicting no change", "least_change_taken_as_resolved": "17%"}}}, "atoms_in_the_cell": {"Al": 22, "Hf": 6, "Nb": 8, "O": 65}, "density_g_per_cm3": 4.894, "youngs_modulus_gpa": 144.249, "mean_coordination": 5.111, "mean_bond_length_angstrom": 1.914, "formation_energy_ev_per_atom": -3.227, "static_dielectric_constant": 13.512, "refractive_index": 1.913, "tauc_gap_ev": 4.702, "bulk_modulus_gpa": 102.551, "shear_modulus_gpa": 56.99, "electronic_dielectric_constant": 3.552, "hse06_gap_between_levels_at_gamma_ev": 4.489, "failures": [], "structure_from_the_learned_potential": {"cubic_cell_side_angstrom": 10.55, "positions_angstrom": {"Al": [[5.0, 9.881, 1.098], [6.462, 8.988, 9.471], [5.602, 7.714, 5.076], [1.191, 4.971, 0.53], [4.508, 6.492, 8.324], [9.696, 3.673, 5.503], [3.139, 7.62, 2.709], [5.334, 3.392, 7.674], [10.131, 0.697, 5.877], [0.812, 8.993, 6.339], [7.541, 5.835, 4.453], [3.158, 2.268, 1.201], [10.115, 6.549, 6.47], [6.363, 10.39, 3.909], [6.552, 3.143, 4.72], [2.882, 7.257, 5.68], [7.162, 2.498, 10.197], [4.41, 1.095, 9.631], [3.231, 10.532, 3.446], [0.297, 9.523, 3.194], [3.544, 2.124, 5.408], [7.014, 6.301, 7.555]], "Hf": [[0.751, 2.598, 3.083], [1.69, 0.995, 8.746], [3.991, 4.504, 3.757], [8.369, 4.988, 1.025], [7.758, 7.934, 2.1], [4.302, 9.711, 6.787]], "Nb": [[2.132, 4.352, 6.753], [9.407, 7.736, 9.189], [10.485, 6.24, 3.368], [7.374, 1.036, 7.391], [10.027, 3.216, 8.777], [8.451, 1.261, 2.435], [5.153, 5.128, 0.984], [2.412, 8.204, 10.292]], "O": [[2.461, 1.406, 2.687], [9.255, 2.761, 7.062], [9.869, 8.128, 2.663], [4.117, 3.65, 1.858], [6.552, 8.911, 0.801], [6.221, 10.177, 7.767], [1.702, 6.591, 2.987], [10.245, 2.07, 4.819], [3.632, 0.644, 7.964], [3.794, 3.135, 6.861], [5.738, 5.068, 7.744], [4.516, 1.085, 0.901], [4.497, 5.504, 9.923], [3.079, 5.464, 5.317], [9.247, 2.957, 2.225], [7.096, 1.574, 3.879], [6.634, 6.241, 1.192], [3.497, 0.4, 5.198], [2.149, 6.419, 0.34], [4.819, 2.704, 4.395], [6.833, 6.676, 5.882], [5.026, 9.962, 9.828], [6.171, 7.402, 8.685], [3.687, 8.528, 1.217], [8.254, 9.14, 9.214], [2.271, 3.141, 4.703], [2.036, 10.066, 10.016], [0.422, 4.655, 9.514], [8.469, 0.246, 6.176], [4.523, 7.48, 6.635], [1.613, 3.468, 1.432], [8.058, 4.099, 5.008], [5.955, 4.812, 4.073], [0.109, 9.827, 4.918], [1.346, 2.825, 7.657], [10.319, 8.055, 7.416], [4.17, 6.082, 2.389], [7.538, 1.24, 0.888], [8.68, 6.792, 0.126], [2.525, 8.863, 6.525], [3.915, 7.805, 4.298], [3.479, 7.897, 8.88], [0.626, 0.139, 7.19], [4.91, 10.174, 2.915], [6.388, 2.496, 6.501], [0.097, 4.408, 3.998], [6.61, 3.755, 0.862], [0.412, 8.161, 10.025], [1.048, 7.215, 5.496], [0.21, 4.845, 6.552], [8.098, 1.45, 8.988], [2.873, 5.539, 7.866], [5.809, 9.515, 5.337], [0.074, 1.791, 9.716], [8.757, 6.249, 7.857], [6.633, 7.52, 3.622], [9.236, 6.497, 4.964], [8.466, 3.769, 9.845], [10.369, 5.412, 1.539], [5.67, 2.361, 9.107], [7.799, 9.9, 2.979], [8.412, 5.889, 2.839], [2.933, 2.154, 9.952], [2.059, 9.252, 3.068], [10.306, 0.582, 2.532]]}}, "structure_relaxed_by_dft": {"cubic_cell_side_angstrom": 10.537, "positions_angstrom": {"Al": [[4.997, 9.867, 1.097], [6.458, 8.985, 9.455], [5.601, 7.706, 5.068], [1.185, 4.972, 0.526], [4.497, 6.483, 8.314], [9.675, 3.659, 5.491], [3.139, 7.606, 2.71], [5.323, 3.381, 7.67], [10.117, 0.682, 5.863], [0.812, 8.973, 6.326], [7.523, 5.831, 4.438], [3.148, 2.267, 1.201], [10.091, 6.541, 6.467], [6.369, 10.377, 3.909], [6.539, 3.139, 4.709], [2.882, 7.244, 5.669], [7.156, 2.496, 10.191], [4.396, 1.088, 9.616], [3.241, 10.514, 3.446], [0.304, 9.514, 3.179], [3.531, 2.108, 5.418], [7.006, 6.288, 7.551]], "Hf": [[0.757, 2.584, 3.08], [1.684, 0.999, 8.74], [3.979, 4.484, 3.747], [8.347, 4.984, 1.026], [7.762, 7.928, 2.09], [4.301, 9.681, 6.793]], "Nb": [[2.122, 4.344, 6.73], [9.392, 7.743, 9.182], [10.469, 6.222, 3.365], [7.381, 1.045, 7.387], [10.002, 3.209, 8.764], [8.444, 1.263, 2.43], [5.141, 5.124, 0.987], [2.419, 8.203, 10.281]], "O": [[2.465, 1.405, 2.695], [9.223, 2.748, 7.044], [9.864, 8.121, 2.654], [4.121, 3.63, 1.86], [6.551, 8.906, 0.799], [6.225, 10.17, 7.76], [1.698, 6.588, 2.98], [10.223, 2.059, 4.804], [3.623, 0.644, 7.952], [3.78, 3.131, 6.863], [5.734, 5.055, 7.737], [4.492, 1.074, 0.899], [4.495, 5.502, 9.904], [3.08, 5.458, 5.305], [9.222, 2.966, 2.216], [7.086, 1.575, 3.877], [6.62, 6.237, 1.2], [3.489, 0.388, 5.2], [2.148, 6.419, 0.334], [4.806, 2.698, 4.41], [6.813, 6.649, 5.875], [5.013, 9.943, 9.809], [6.167, 7.394, 8.672], [3.703, 8.506, 1.222], [8.247, 9.155, 9.216], [2.258, 3.133, 4.716], [2.055, 10.07, 10.025], [0.428, 4.649, 9.493], [8.454, 0.239, 6.156], [4.519, 7.461, 6.627], [1.616, 3.478, 1.443], [8.041, 4.097, 5.002], [5.951, 4.796, 4.029], [0.116, 9.806, 4.903], [1.33, 2.811, 7.637], [10.298, 8.05, 7.405], [4.154, 6.066, 2.393], [7.511, 1.232, 0.891], [8.67, 6.807, 0.146], [2.522, 8.845, 6.511], [3.918, 7.804, 4.294], [3.478, 7.903, 8.854], [0.625, 0.132, 7.179], [4.917, 10.164, 2.915], [6.379, 2.489, 6.495], [0.097, 4.393, 3.998], [6.594, 3.752, 0.86], [0.417, 8.173, 10.005], [1.044, 7.191, 5.492], [0.191, 4.83, 6.547], [8.115, 1.466, 8.986], [2.867, 5.54, 7.841], [5.809, 9.508, 5.337], [0.074, 1.796, 9.718], [8.748, 6.238, 7.854], [6.639, 7.508, 3.622], [9.219, 6.491, 4.953], [8.449, 3.781, 9.831], [10.347, 5.41, 1.532], [5.671, 2.346, 9.093], [7.804, 9.893, 2.975], [8.404, 5.88, 2.837], [2.927, 2.165, 9.936], [2.063, 9.241, 3.051], [10.309, 0.588, 2.516]]}}, "run_times": ["melt and quench on the learned potential PET-MAD-S 1.6 (with VASP's single points, to correct its pressure), 6 runs (101 atoms): 3,807 to 4,363 s each on 4 vCPUs (Intel Xeon).", "r²SCAN+rVV10 relaxation in VASP, 6 runs (101 atoms): 318 to 617 s each on 16 vCPUs (AMD EPYC, Intel Xeon).", "r²SCAN response to a field in VASP, 4 runs (101 atoms): 1,730 to 1,880 s each on 16 vCPUs (AMD EPYC).", "r²SCAN+rVV10 force constants in VASP, 4 runs (101 atoms): 677 to 873 s each on 16 vCPUs (AMD EPYC, Intel Xeon).", "r²SCAN+rVV10 elastic constants in VASP, 6 runs (101 atoms): 851 to 1,179 s each on 16 vCPUs (AMD EPYC, Intel Xeon).", "HSE06 levels in VASP, 4 runs (101 atoms): 129 to 220 s each on 16 vCPUs (AMD EPYC, Intel Xeon).", "r²SCAN optical spectrum in VASP, 4 runs (101 atoms): 590 to 790 s each on 16 vCPUs (AMD EPYC)."]}